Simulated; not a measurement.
{"formula": "BaSrAl4", "space_group": "F-43m", "property": "electric field gradients and quadrupole couplings", "method": {"name": "r²SCAN", "program": "dft", "known_error": "In our tests on 74 crystals, 83 quadrupole couplings of various elements lay typically 10% from the measured ones, and within 25% four times in five, though small ones can be far off."}, "notes": ["The gradients are for atoms at rest. Vzz is the tensor's principal value of largest size. A coupling is the size of eQVzz/h, for the isotope's tabulated quadrupole moment Q (Stone, IAEA, INDC(NDS)-0833, 2021)."], "caution": "The crystal's structure or ground state is in some doubt; see the notes after the results.", "structure": {"cell": {"a": 8.386}, "sites": [["Ba", "4a", 0, 0, 0], ["Sr", "4c", 0.25, 0.25, 0.25], ["Al", "16e", 0.625, 0.625, 0.625]], "relaxed_in": "r²SCAN", "starting_structure": "a calculated one from the Alexandria database"}, "values": {"sites": {"Ba": {"Vzz_1e21_V_per_m2": 0.0}, "Sr": {"Vzz_1e21_V_per_m2": 0.0}, "Al": {"Vzz_1e21_V_per_m2": 0.92, "asymmetry": 0.0, "Vzz_axis": "along ⟨111⟩", "isotope": "27Al", "quadrupole_coupling_size_MHz": 3.25, "highest_NQR_line_MHz": 0.974}}}, "ground_state": {"method": "r²SCAN", "program": "dft", "energy_above_hull_meV_per_atom": 51, "magnetic_order": "none"}, "notes_on_the_results": {"notes": ["Among the atoms of Al, Vzz lies along 4 different directions.", "By Löwdin's projections, Al's p orbital along the axis of Vzz holds 0.62 electrons, and the two across it 0.73 each on average. These counts move charge from anions to cations, so they compare only between sites with like neighbours, and to about 0.03 electron. In our tests an imbalance of under 0.2 electron followed the gradient poorly.", "The remaining notes are on the crystal's structure and ground state.", "Another structure of this formula, one from Alexandria in space group Imm2, lies 39 meV per atom below the crystal."]}, "run_times": {"this_property": ["r²SCAN single point with electric field gradients, 2 runs (6 atoms): 5 s (11×11×11 k-mesh) and 16 s (14×14×14 k-mesh) on 4 vCPUs.", "r²SCAN single point (6 atoms, 9×9×9 k-mesh): 9 s on 4 vCPUs (Intel Xeon).", "Together these used 2.0 vCPU-minutes."]}}